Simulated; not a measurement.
{"formula": "BaCu2CrS4", "space_group": "I222", "property": "piezoelectric response", "method": {"name": "r²SCAN, from the Berry phases and stresses of strained cells, the Born charges and the vibrations at Γ, at 0 K", "program": "dft", "known_error": "In our tests of r²SCAN on three crystals like wurtzite, d₃₃ was 2 to 20% from the measured one, and a soft crystal's coefficients, or those whose electrons' and atoms' parts largely cancel, can be much further off; none of those tests was on a magnet."}, "notes": ["The remaining notes are on the crystal's structure and ground state.", "r²SCAN can choose the wrong magnetic order, or give one to a crystal that really has none."], "caution": "Some of these results are doubtful; see the notes after them.", "values": {"largest_longitudinal_e_C_per_m2": null, "largest_longitudinal_d_pC_per_N": null, "largest_shear_d_pC_per_N": null, "size_of_hydrostatic_d_pC_per_N": null, "largest_longitudinal_g_mV_m_per_N": null, "largest_thickness_coupling_k2_percent": null, "largest_shear_thickness_coupling_k2_percent": null, "largest_clamped_film_e31f_C_per_m2": null, "largest_harvesting_figure_GPa": null, "e_C_per_m2": null, "d_pC_per_N": null}, "structure": {"cell": {"a": 6.002, "b": 7.379, "c": 8.155}, "sites": [["Ba", "2a", 0, 0, 0], ["Cu", "4j", 0, 0.5, 0.153], ["Cr", "2c", 0, 0, 0.5], ["S", "8k", 0.2066, 0.1713, 0.3378]], "relaxed_in": "r²SCAN", "starting_structure": "a calculated one from the Alexandria database"}, "ground_state": {"method": "r²SCAN", "program": "dft", "energy_above_hull_meV_per_atom": 123, "magnetic_order": "antiferromagnetic"}, "notes_on_the_results": {"notes": ["Those differ slightly, which adds to the error of any difference between the runs, and can by itself fail a check.", "No reliable coefficients were found. A vibration at Γ is imaginary, at 38i cm⁻¹, so in r²SCAN the crystal would distort, unless zero-point motion or heat holds it. The response to a strain is given only at a minimum. That vibration's kinetic energy is 92% Cu. Moving the atoms along the vibration at 38i cm⁻¹ would lower the space group to C2.", "The remaining notes are on the crystal's structure and ground state.", "Without a U, the gap in r²SCAN of a compound with moments on an open d shell can be several times too narrow."]}, "run_times": {"this_property": ["r²SCAN finite-difference Γ-point phonons with their ground state (16 atoms, 108 k-points, spin-polarised): 36 min on 16 vCPUs (Intel Xeon).", "r²SCAN single point with Berry-phase polarisation, 25 runs (16 atoms, 144 k-points, spin-polarised): 16 to 96 s each on 16 vCPUs, summing to 28 min.", "HSE06 single point (16 atoms, 30 k-points, spin-polarised): 39 s on 16 vCPUs (AMD EPYC).", "HSE06 DFPT permittivity and Born charges with their ground state (16 atoms, 30 k-points, further k-points of its own for the field's response, spin-polarised): 12 min on 32 vCPUs (AMD EPYC).", "r²SCAN finite-difference Γ-point phonons with their ground state (16 atoms, 500 k-points, spin-polarised): 82 min on 16 vCPUs (AMD EPYC).", "Together these used 45 vCPU-hours."]}}